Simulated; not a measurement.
{"formula": "Cd3BeTe4", "space_group": "P-43m", "property": "lattice thermal conductivity", "of": {"temperature_K": 600}, "method": {"name": "the phonons' Boltzmann equation with three-phonon, four-phonon and isotope scattering, and wave-like tunnelling between branches, on forces from r²SCAN+rVV10", "program": "The DFT code, phono3py 4.13 and FourPhonon 1.3, with our own scripts for the force constants", "known_error": "In our tests near 300 K, some in PBEsol, crystals that were too anharmonic for this method or had imaginary modes came out at 0.3 to 4 times the measured value."}, "notes": ["Cd and Be are ordered here on sites with like surroundings, over which a real sample may mix them at random. The conductivity is the ordered model's. Scattering by disorder is left out, so the disordered alloy's may be several times lower, above all where it mixes unlike masses.", "Wavevectors q are in the reciprocal axes of the conventional cell.", "The values leave out spin–orbit coupling.", "The remaining notes are on the crystal's structure and ground state.", "The gap in r²SCAN+rVV10 is typically 20 to 30% too narrow, by our tests.", "With spin–orbit coupling a gap in r²SCAN+rVV10 is usually too narrow, so it needn't be nearer the real one than the gap without."], "caution": "Some of these results are doubtful; see the notes after them.", "values": {"conductivity_W_per_m_K": null}, "structure": {"cell": {"a": 6.294}, "sites": [["Cd", "3c", 0, 0.5, 0.5], ["Be", "1a", 0, 0, 0], ["Te", "4e", 0.2278, 0.2278, 0.2278]], "relaxed_in": "r²SCAN+rVV10", "starting_structure": "a calculated one, made by putting other elements into a structure from the Materials Project or the Crystallography Open Database and relaxing it with the learned potential PET-OMat"}, "ground_state": {"method": "r²SCAN+rVV10", "program": "dft", "energy_above_hull_meV_per_atom": 30, "magnetic_order": "none"}, "notes_on_the_results": {"notes": ["The conductivity isn't settled, since in displacements as large as thermal motion's at 600 K the cubic forces are 31.0% of the harmonic ones, and we trust force constants of the lattice at rest only up to 30%. Its phonons' widths are on average 3.5% of their frequencies. The fitted force constants give no imaginary phonon.", "The solution itself came to 1.90 W/(m K), as a mean over directions. That and the figures below may be far off, and count as no values. In our tests, crystals that were too anharmonic mostly came out at 0.4 to 0.9 times their measured conductivities, but CuI at 4 times. The force constants were fitted to the forces in 78 randomly displaced supercells, with Born charges found by perturbation theory with r²SCAN.", "The heat capacity is 1.31 MJ/(m³ K). In displacements as large as classical thermal motion's, the cubic forces are 31% of the harmonic ones. The strongest bonds set that figure, which says little of a loosely held atom. Over all the modes, most of which carry little heat, the phonons' widths are on average 3.5% of their frequencies, and would be 1.6% without four-phonon scattering. Four-phonon collisions make 33% of the scattering of those that carry the heat.", "Half of the heat is carried by phonons below 29 cm⁻¹, and nine tenths below 64, in a spectrum that reaches 405 and whose widest gap runs from 167 to 381. Half is carried by free paths of over 30 nm, in modes that hold 1.3% of the heat capacity. Half is carried by phonons that are faster than 1.6 km/s, and half by those that live longer than 19 ps. These medians follow whichever modes still carry the heat, so more scattering can raise them.", "By frequency, in steps of 20 cm⁻¹ from zero, the shares of the heat are 32, 39, 17, 6, 2 and 2%, with 3% above 120. By branch, counted from the lowest at each wavevector, the first 6 carry 27, 24, 19, 2, 2 and 9%, and the other 18 together 17%.", "These are the 8 modes with the largest shares of the heat on this mesh of 1,331 wavevectors, each with its number of equivalent wavevectors, its frequency, speed and lifetime, and their joint share: branch 3 at q = (1/11, 0, 0), ×6, 16 cm⁻¹, 3.3 km/s, 72 ps, 6.0%; branch 3 at q = (1/11, 1/11, 0), ×12, 24 cm⁻¹, 3.4 km/s, 36 ps, 5.5%; branch 2 at q = (1/11, 0, 0), ×6, 9 cm⁻¹, 1.9 km/s, 170 ps, 4.8%; branch 1 at q = (1/11, 0, 0), ×6, 9 cm⁻¹, 1.9 km/s, 170 ps, 4.8%; branch 1 at q = (1/11, 1/11, 0), ×12, 9 cm⁻¹, 1.4 km/s, 140 ps, 3.5%; branch 1 at q = (2/11, 1/11, 0), ×24, 17 cm⁻¹, 1.8 km/s, 41 ps, 2.7%; branch 3 at q = (2/11, 1/11, 0), ×24, 36 cm⁻¹, 3.0 km/s, 14 ps, 2.6%; branch 2 at q = (1/11, 1/11, 0), ×12, 15 cm⁻¹, 2.0 km/s, 34 ps, 1.9%. The modes nearest Γ also stand for the longer waves that the mesh misses, so their shares, and those of the lowest frequencies, depend on the mesh. The four-phonon rates are sampled at random, so the lifetime and share of a mode that is scattered mostly that way can be far off.", "It would be 154% higher without four-phonon scattering, 1% higher with one isotope of each element, and 1% lower by relaxation times, which treat every collision as resisting the flow. The rise without four-phonon scattering is more than those collisions' share suggests, partly since it rests on modes with little other scattering, which are sampled coarsely. Tunnelling between modes gives 6% of it, or 0.12 W/(m K), which is left out of the shares of the heat above. Our own correction for the longest sound waves, which phono3py's mesh samples poorly, gives 11% of the conductivity. In grains of 100 nm, whose walls scatter every phonon, it is 1.31 W/(m K), or 69% as much. Of the heat in those grains, tunnelling aside, half is carried below 36 cm⁻¹ and nine tenths below 82, and the lowest three branches carry 58%. Tunnelling isn't calculated again for the mean values without four-phonon scattering, with one isotope of each element and in grains, but is held at 0.12 W/(m K).", "By the fitted force constants, the lowest optical mode at Γ is 36 cm⁻¹, with 58% of its kinetic energy on Cd and 42% on Te; and the lowest mode of the waves that double the cell, at R, is 31 cm⁻¹, with 51% of its kinetic energy on Cd and 49% on Te. Under 40 cm⁻¹ the fit can be off by tens of cm⁻¹, and can hide a weak instability.", "A separate calculation of its harmonic spectrum, by frozen waves, found no imaginary mode at its own wavevectors."]}, "run_times": {"this_property": ["Drawing of randomly displaced supercells: 1 s on 4 vCPUs (AMD EPYC).", "r²SCAN+rVV10 single point, 70 runs: from 10 s (24 atoms, 12 k-points) to 47 s (40 atoms, 18 k-points) on 16 vCPUs (AMD EPYC), summing to 19 min.", "r²SCAN+rVV10 single point, 12 runs (24 atoms): from 22 s (2×2×2 k-mesh) to 45 s (9 k-points) on 4 vCPUs (AMD EPYC), summing to 6.4 min.", "r²SCAN DFPT permittivity and Born charges with their ground state (8 atoms, 54 k-points, further k-points of its own for the field's response): 75 s on 4 vCPUs (Intel Xeon 6975P-C).", "phono3py and FourPhonon, phonon Boltzmann transport with three-phonon scattering and randomly sampled four-phonon processes, after a fit of force constants to given forces (8 atoms, 1,331 three-phonon q-points): 58 s on 16 vCPUs (Intel Xeon).", "Together these used 5.9 vCPU-hours."]}}